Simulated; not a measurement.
{"formula": "Rb5Rh2O6", "space_group": "C2/c", "property": "magnetic ground state among collinear orders", "method": {"name": "r²SCAN", "program": "dft", "known_error": "On insulators without a U in our tests, it told rightly whether a magnet has a net moment or is an antiferromagnet in 124 of 135, missed measured ordered moments by 0.4 μB on average, and gave an order to 9 of 22 that really have none. Its competing phases and elements may have used any of our builds. Put on one zero, their energies agreed within 0.13 meV per atom in nine of ten, but about one magnetic run in fifty ended in another state."}, "notes": ["The moments are spins alone, and a site's is that within a sphere whose radius is about 0.4 of its atom's shortest bond. That holds only a third to three quarters of a 4d or 5d ion's spin.", "A label such as O1 counts that element's sites, in the structure's order."], "caution": "Some of these results are doubtful; see the notes after them.", "structure": {"cell": {"a": 11.39, "b": 7.248, "c": 13.529, "beta": 93.36}, "sites": [["Rb", "4e", 0, 0.1061, 0.25], ["Rb", "8f", 0.0759, 0.2196, 0.5226], ["Rb", "8f", 0.1694, 0.4976, 0.819], ["Rh", "8f", 0.2084, 0.3906, 0.0769], ["O", "8f", 0.0638, 0.4039, 0.1346], ["O", "8f", 0.1595, 0.1538, 0.0097], ["O", "8f", 0.2202, 0.1019, 0.3667]], "relaxed_in": "r²SCAN", "starting_structure": "a calculated one from the Alexandria database"}, "values": {"magnetic_order": "antiferromagnetic", "kind_of_order_is_decided_in_this_method": true, "net_moment_μB_per_formula_unit": 0.0, "site_moments_μB": {"Rh": [1.13, -1.13], "O1": [0.33, -0.33], "O2": [0.25, -0.25], "O3": [0.33, -0.33]}, "list_of_orders": [{"order": "the ground state's order (spins opposed in none of the Rh–Rh pairs at 3.10 Å, all at 5.31 Å, none at 5.95 Å and all at 6.86 Å)", "energy_meV_per_magnetic_atom": -1.2}, {"order": "spins opposed in none of the Rh–Rh pairs at 3.10 Å, half at 5.31 Å, half at 5.95 Å and all at 6.86 Å", "energy_meV_per_magnetic_atom": -0.8}, {"order": "spins opposed in none of the Rh–Rh pairs at 3.10 Å, half at 5.31 Å, half at 5.95 Å and none at 6.86 Å", "energy_meV_per_magnetic_atom": -0.2}, {"order": "spins opposed in none of the Rh–Rh pairs at 3.10 Å, none at 5.31 Å, all at 5.95 Å and all at 6.86 Å", "energy_meV_per_magnetic_atom": 0.0}, {"order": "parallel spins", "energy_meV_per_magnetic_atom": 0}, {"order": "spins opposed in all of the Rh–Rh pairs at 3.10 Å, all at 5.31 Å, all at 5.95 Å and all at 6.86 Å", "energy_meV_per_magnetic_atom": 70}]}, "ground_state": {"method": "r²SCAN", "program": "dft", "energy_above_hull_meV_per_atom": 9}, "notes_on_the_results": {"notes": ["By their coarse meshes of k-points, the list's energies can be several meV off.", "Spins are parallel out to 3.10 Å, and opposed in all of the Rh–Rh pairs at 5.31 Å and in none at 5.71 Å. The spins form (102) layers 1.3 to 1.6 Å apart, two up and two down.", "This is the lowest state found from 13 collinear starts. The list's distances and energies, per Rh, are from rougher runs with fewer k-points, on the structure relaxed from parallel spins. With the full k-points, and relaxed only where that promised a gain, this state lies 1.2 meV per Rh below parallel spins. Relaxing this order promised next to no gain, so its structure is the one to which the parallel start relaxed. The list leaves out further states, from +0.1 up.", "Without a U, the gap in r²SCAN of a compound with moments on an open d shell can be several times too narrow.", "The ground state leaves out spin–orbit coupling, which is strong on Rh, and can change or remove the moments, and with them the order and any gap."]}}